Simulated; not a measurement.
{"formula": "Mg5AlSn4", "space_group": "P4/mmm", "property": "relaxed structure and formation energy", "method": {"name": "r²SCAN", "program": "dft", "known_error": "On alloys and other crystals with few anions or none in our tests, it missed measured formation enthalpies by 0.05 eV per atom and volumes by 1.5% on average. Its competing phases and elements may have used any of our builds. Put on one zero, their energies agreed within 0.13 meV per atom in nine of ten, but about one magnetic run in fifty ended in another state."}, "notes": ["A learned potential took the relaxation's first steps, and DFT finished it. No distortion of lower symmetry was looked for, except any that an order of spins or orbitals brings, so the crystal may be unstable against one.", "The values with spin–orbit coupling rest on a further run, with no atom moved. All the others leave it out.", "The hull is built from a list of measured and predicted phases of these elements, in the same method. Most of those were relaxed by a learned potential and then loosely by DFT, which in a few left the potential's cell as it was.", "The states at the Fermi level are averaged over about 0.1 eV.", "A label such as Mg1 counts that element's sites, in the structure's order.", "The formation energy is relative to hcp Mg, fcc Al and grey Sn.", "Our list of phases has no other structure of this formula, so none was compared.", "r²SCAN puts grey tin, the reference for Sn, about 0.1 eV per atom too far below white tin, the metal (against the real difference in Mehl et al., arXiv:2010.07168). So a metal's formation energy can be about 0.1 eV too high for each Sn atom, as our fit to measured intermetallics also finds, with a wide scatter. That changes its energy above the hull only where elemental Sn is a competing phase."], "caution": "Some of these results are doubtful; see the notes after them.", "values": {"formation_energy_eV_per_atom": -0.047, "energy_above_hull_meV_per_atom": 148, "cohesive_energy_eV_per_atom": 2.57, "band_gap_eV": 0.0, "states_at_fermi_level_per_eV_per_atom": 0.36, "unenhanced_sommerfeld_coefficient_mJ_per_K2_per_mol_of_atoms": 0.86, "density_g_per_cm3": 4.59, "volume_Å3_per_atom": 22.54, "magnetic_order": "none", "formation_energy_with_spin_orbit_eV_per_atom": -0.046, "band_gap_with_spin_orbit_eV": 0.0, "states_at_fermi_level_with_spin_orbit_per_eV_per_atom": 0.37, "dimensions_of_bonding": 3, "is_polar": false, "nearest_neighbours_Å": {"Mg–Al": 3.0, "Mg–Sn": 3.16}, "neighbours": {"Mg1": "8 Sn at 3.17 Å and 4 Mg at 3.25 Å", "Mg2": "8 Sn (4 at 3.16 and 4 at 3.17 Å) and 4 Mg at 3.25 Å", "Mg3": "4 Al at 3.00 Å, 4 Sn at 3.20 Å and 4 Mg at 3.25 Å [cuboctahedron]", "Al": "8 Mg at 3.00 Å and 4 Al at 3.25 Å [cuboctahedron]", "Sn1": "8 Mg at 3.17 Å and 4 Sn at 3.25 Å [cuboctahedron]", "Sn2": "8 Mg (4 at 3.16 and 4 at 3.20 Å) and 4 Sn at 3.25 Å [cuboctahedron]"}, "lowest_mixture_of_other_formulas": [{"formula": "Mg2Sn", "space_group": "Fm-3m", "share_of_atoms": 0.75, "formation_energy_eV_per_atom": -0.26, "structure_is_from": "the Materials Project"}, {"formula": "Sn", "share_of_atoms": 0.15}, {"formula": "Al", "share_of_atoms": 0.1}], "energy_above_that_mixture_meV_per_atom": 148}, "structure": {"cell": {"a": 3.247, "c": 21.371}, "sites": [["Mg", "1a", 0, 0, 0], ["Mg", "2g", 0, 0, 0.2044], ["Mg", "2g", 0, 0, 0.4098], ["Al", "1d", 0.5, 0.5, 0.5], ["Sn", "2h", 0.5, 0.5, 0.1019], ["Sn", "2h", 0.5, 0.5, 0.3057]], "relaxed_in": "r²SCAN", "before_relaxation": {"source": "a calculated one from the Alexandria database", "space_group": "P4/mmm", "cell": {"a": 3.682, "c": 17.199}, "sites": [["Mg", "1a", 0, 0, 0], ["Mg", "2g", 0, 0, 0.2079], ["Mg", "2g", 0, 0, 0.4117], ["Al", "1d", 0.5, 0.5, 0.5], ["Sn", "2h", 0.5, 0.5, 0.1037], ["Sn", "2h", 0.5, 0.5, 0.311]]}}, "notes_on_the_results": {"notes": ["The crystal's relaxation moved far from the starting structure.", "No moments survive from a start with parallel spins."]}, "run_times": {"relaxation_and_ground_state": ["The learned potential PET-MAD, first guess at the structure, which DFT may not use (10 atoms): 13 s on 4 vCPUs (AMD EPYC).", "r²SCAN single point, 4 runs (10 atoms): from 8 s (144 k-points, light settings) to 18 s (392 k-points) on 4 vCPUs (Intel Xeon), summing to 51 s.", "r²SCAN relaxation, 2 runs (10 atoms): 11 s (196 k-points, 11 steps) and 35 s (392 k-points, 12 steps) on 16 vCPUs.", "r²SCAN single point with band energies (10 atoms, 196 k-points, bands at 120 k-points): 8 s on 16 vCPUs (AMD EPYC).", "r²SCAN single point with density of states (10 atoms, 98 k-points, 784-point k-mesh for the density of states): 17 s on 4 vCPUs (Intel Xeon).", "r²SCAN+SOC single point with density of states (10 atoms, 98 k-points, 784-point k-mesh for the density of states): 24 s on 16 vCPUs (Intel Xeon).", "Together these used 26 vCPU-minutes."]}}